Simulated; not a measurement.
{"formula": "Mg3(PO4)2", "space_group": "P2_1/c", "property": "band gap", "method": {"name": "HSE06, without phonons or spin–orbit coupling, but for the values that name the coupling", "program": "dft"}, "notes": ["Coordinates of k are in the reciprocal axes of the conventional cell.", "The remaining notes are on the crystal's structure and ground state.", "A crystal with this formula and space group has been made, but this one began from another, predicted structure, and needn't have the same arrangement of atoms."], "caution": "The crystal's structure or ground state is in some doubt; see the notes after the results.", "structure": {"cell": {"a": 5.545, "b": 9.137, "c": 5.7, "beta": 106.91}, "sites": [["Mg", "2a", 0, 0, 0], ["Mg", "4e", 0.3539, 0.1408, 0.6004], ["P", "4e", 0.2275, 0.6413, 0.0692], ["O", "4e", 0.0082, 0.2379, 0.497], ["O", "4e", 0.2343, 0.5308, 0.2766], ["O", "4e", 0.2558, 0.5418, 0.8536], ["O", "4e", 0.4721, 0.7317, 0.1308]], "relaxed_in": "r²SCAN", "starting_structure": "a calculated one from the Alexandria database"}, "values": {"band_gap_eV": 7.05, "gap_type": "indirect", "valence_top_at": "zone-boundary point k = (0.5, 0, 0)", "conduction_bottom_at": "Γ", "least_direct_gap_eV": 7.25, "least_direct_gap_at": "Γ", "band_gap_with_spin_orbit_eV": 7.05}, "ground_state": {"method": "r²SCAN", "program": "dft", "energy_above_hull_meV_per_atom": 53, "band_gap_eV": 5.94, "magnetic_order": "none"}, "notes_on_the_results": {"notes": ["Spin–orbit coupling doesn't change the gap in r²SCAN on this structure, and so is taken not to change HSE06's.", "The remaining notes are on the crystal's structure and ground state.", "The crystal lies 53 meV per atom above another structure of this formula, a measured one (COD 2017953) in space group P2_1/c too but with its atoms arranged differently."], "on_the_method": {"known_error": "In our tests on 19 crystals other than halides to which it gave over 6 eV, HSE06 missed the measured gap, mostly an edge of absorption, by 0.65 eV on average, and was usually too narrow."}}, "run_times": {"this_property": ["HSE06 single point with band energies (26 atoms, 18 k-points, bands at 7 k-points): 16 s on 16 vCPUs (Intel Xeon).", "r²SCAN+SOC single point with band energies (26 atoms, 32 k-points, with a search for the band edges over many further k-points): 24 s on 16 vCPUs (Intel Xeon).", "Together these used 11 vCPU-minutes.", "Of these, the runs added for a study of the band edges with spin–orbit coupling (methods run: r²SCAN+SOC) used 6.4 vCPU-minutes.", "A calculation may also rest on runs that weren't added for it."]}}